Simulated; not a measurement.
{"formula": "CsCdAuS2", "space_group": "Cmme", "property": "a calculation that gave no result", "of": "the paramagnet's gap, local moments and mass enhancement, from its d electrons' repulsion", "method": {"name": "DFT+DMFT, starting from the crystal as relaxed in r²SCAN+rVV10", "program": "Quantum ESPRESSO 7.5", "settings": {"double_counting": "fixed", "kelvin": 600, "anion_u": true}, "in_general": "Dynamical mean-field theory solves open d shells' density–density repulsion by quantum Monte Carlo, without magnetic order, spin–orbit coupling or correlations between atoms. It starts from DFT, with a fixed U lowering anions' p levels. U is from linear response (±0.5 eV), and J 70% of the atom's. Gaps are mostly within 1 eV of measurement (Fe₂O₃'s is nearly doubled), γ within about threefold. Some Mott insulators stay metallic. Its bands are r²SCAN's, or PBEsol's if that loop fails, lets a d count run away or loses a high spin. In our tests its gaps on r²SCAN's and PBEsol's bands differed by up to about 0.8 eV, either way. On r²SCAN's its γ was lower in 9 of 10 metals, typically by 15%, and so further below measurement in 8. On r²SCAN's bands over a third of the high-spin oxides of Mn, Fe and Co didn't settle, and so got no values. On PBEsol's, the fluoride MnF₂'s gap is 2 to 4 eV too narrow. Quantum ESPRESSO gives the bands and U. TRIQS gives the orbitals and lattice sums, and w2dynamics the Monte Carlo, which TRIQS repeats. Our own scripts run the loop, fit the self-energy, and derive gaps, masses and γ."}, "notes": ["Its times may leave out other runs that it had begun."], "structure": {"cell": {"a": 6.532, "b": 13.949, "c": 6.056}, "sites": [["Cs", "4g", 0, 0.25, 0.2713], ["Cd", "4a", 0.25, 0, 0], ["Au", "4d", 0, 0, 0.5], ["S", "8m", 0, 0.1103, 0.7869]], "relaxed_in": "r²SCAN+rVV10", "starting_structure": "a measured one from the Crystallography Open Database"}, "notes_on_the_results": {"notes": ["In PBEsol without spin, the d shell of Au has under 0.25 states in the nearest 1.5 eV of the filled bands or of the empty ones. That is this method's cut-off, so it finds no open shell to correlate."]}, "run_times": {"this_calculation": ["Quantum ESPRESSO, PBEsol ground state with its orbital projections (10 atoms): 18 s on 16 vCPUs (Intel Xeon)."]}}